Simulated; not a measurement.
{"formula": "HfPd6Au2", "space_group": "C2/m", "property": "Mössbauer parameters", "of": {"nucleus": "197Au"}, "method": {"name": "r²SCAN", "program": "dft", "known_error": "Those of linear gold(I) were 11 to 38% too small, and those of square-planar gold(III) up to 1.9 mm/s off, most of all where the measured one is near zero."}, "notes": ["Spin–orbit coupling is left out, which can move the gradients at and beside Hf and Au. In our tests it moved some heavy elements' by next to nothing, and Bi's in Bi₂Se₃ by over half.", "The line was fitted to shifts from −1.47 to +2.45 mm/s, so one outside that range may be further off."], "values": {"sites": {"Au": {"isomer_shift_mm_per_s": null, "quadrupole_splitting_mm_per_s": -1.14, "Vzz_1e21_V_per_m2": -10.7, "asymmetry": 0.04, "Vzz_axis": "at 35° to its shortest bond (to Pd)"}}}, "structure": {"cell": {"a": 8.871, "b": 4.062, "c": 8.354, "beta": 108.09}, "sites": [["Hf", "2a", 0, 0, 0], ["Pd", "4i", 0.0044, 0, 0.3289], ["Pd", "4i", 0.3371, 0, 0.1115], ["Pd", "4i", 0.3376, 0, 0.4465], ["Au", "4i", 0.3267, 0, 0.7728]], "relaxed_in": "r²SCAN", "starting_structure": "a calculated one from the Alexandria database"}, "ground_state": {"method": "r²SCAN", "program": "dft", "energy_above_hull_meV_per_atom": 28, "magnetic_order": "none"}, "notes_on_the_results": {"notes": ["The parameters are for atoms at rest. Velocities are for the γ ray of 77.3 keV. The splitting has the sign of eQVzz, for the ground level's tabulated quadrupole moment Q of +547 mb (Stone, IAEA, INDC(NDS)-0833, 2021).", "At Au the isomer shift comes out as +2.59 mm/s.", "By Löwdin's projections in the DFT code, Au's d orbitals hold 9.64 electrons, and dxy + dx²−y² − (dxz + dyz)/2 − dz² is −0.04, with z along the axis of Vzz. These counts move charge from anions to cations, so they compare only between sites with like neighbours, and to about 0.03 electron. A positive imbalance makes Vzz more positive, but uneven p orbitals, which aren't counted, often outweigh it.", "The isomer shift is against a source in Pt, from the density at the nucleus by a straight line that is fitted to the measured shifts of 12 sites. It misses those by nearly a fifth of their range, so the shift isn't given as a value.", "The remaining notes are on the crystal's structure and ground state.", "The crystal lies 28 meV per atom above another structure of this formula, one built by analogy with a form of ZrPd₆Au₂, in space group P4_2/mnm."]}, "run_times": {"this_property": ["r²SCAN single point with electric field gradients (9 atoms, 2,800 k-points): 81 s on 16 vCPUs (Intel Xeon).", "r²SCAN single point with electric field gradients on a coarser k-mesh as a check (9 atoms, 1,512 k-points): 70 s on 16 vCPUs (Intel Xeon).", "r²SCAN single point (9 atoms, 675 k-points): 21 s on 16 vCPUs (Intel Xeon).", "Together these used 46 vCPU-minutes."]}}